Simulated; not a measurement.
{"formula": "Zn2SnSe4", "space_group": "I-42m", "property": "surface energy and band edges", "of": {"face": "(1 0 0)", "termination": "2 Se, with Zn2Sn at 1.52 Å beneath it as cut"}, "method": {"name": "r²SCAN+rVV10 on a slab, with HSE06 for the band edges that are marked so", "program": "dft", "known_error": "In our tests on ten faces, ionisation energies were on average 0.4 eV off in HSE06 and 0.8 in r²SCAN, and up to 1.1 and 1.7 too low (MgO), and seven faces' affinities 0.3 and 0.4 eV off on average, and up to 0.9 and 1.2; the surface energy is untested."}, "notes": ["The band edges are the crystal's own, and leave out the face's states in the gap.", "The cut isn't flat, but goes round some atoms.", "The cut breaks 6.4 Zn–Se (2.45 Å) bonds per nm², for the two new faces together.", "The slab is bare and stoichiometric. A learned potential (PET-OMat) chose its cut and starting positions, from which r²SCAN+rVV10 relaxed it, with its middle held. A reconstruction may have been missed.", "The remaining notes are on the crystal's structure and ground state.", "The gap in r²SCAN+rVV10 is typically 20 to 30% too narrow, by our tests.", "With spin–orbit coupling a gap in r²SCAN+rVV10 is usually too narrow, so it needn't be nearer the real one than the gap without."], "structure": {"cell": {"a": 5.627, "c": 11.143}, "sites": [["Zn", "4d", 0, 0.5, 0.25], ["Sn", "2a", 0, 0, 0], ["Se", "8i", 0.229, 0.229, 0.378]], "relaxed_in": "r²SCAN+rVV10", "starting_structure": "a calculated one, made by putting other elements into a structure from the Materials Project or the Crystallography Open Database and relaxing it with the learned potential PET-OMat", "slab": {"atoms": 42, "thickness_A": 16.9, "surface_cell": {"a": 5.63, "b": 11.14, "gamma": 90.0}}}, "values": {"surface_energy_J_per_m2": 0.51, "ionisation_energy_eV": 6.34, "electron_affinity_eV": 4.91, "ionisation_energy_hse06_eV": 6.65, "electron_affinity_hse06_eV": 4.7, "gap_at_face_eV": 1.22, "filled_surface_states_above_valence_top_eV": 0.21, "tensile_surface_stress_averaged_over_directions_N_per_m": 0.0, "outer_atoms_move_out_from_slab_middle_A": {"Se": 0.06}}, "ground_state": {"method": "r²SCAN+rVV10", "program": "dft", "energy_above_hull_meV_per_atom": 25, "magnetic_order": "none"}, "notes_on_the_results": {"notes": ["The values leave out spin–orbit coupling, which takes the crystal's gap from 1.43 to 1.33 eV, and can move both band edges."]}, "run_times": {"this_property": ["The learned potential PET-OMat, first guess at the structure, which DFT may not use (7 atoms): 15 s on 4 vCPUs (AMD EPYC).", "The learned potential PET-OMat, screening and relaxations of candidate slabs, 3 runs (at most 128 atoms): from 59 s (1 face) to 6.6 min (13 faces) on 16 vCPUs, summing to 9.1 min.", "r²SCAN+rVV10 relaxation in a fixed cell, 6 runs (cell with vacuum): from 13 s (21 atoms, 9 k-points, 4 steps) to 45 s (42 atoms, 6 k-points, 6 steps) on 16 vCPUs, summing to 2.6 min.", "r²SCAN+rVV10 single point, 6 runs (cell with vacuum): from 10 s (21 atoms, 16 k-points) to 27 s (56 atoms, 8 k-points) on 16 vCPUs (AMD EPYC), summing to 1.8 min.", "r²SCAN+rVV10 single point, 6 runs: from 25 s (7 atoms, 80 k-points) to 93 s (28 atoms, 8 k-points, cell with vacuum) on 4 vCPUs (Intel Xeon), summing to 4.7 min.", "r²SCAN+rVV10 single point with band energies, 3 runs (cell with vacuum): from 63 s (56 atoms, 8 k-points, bands at 18 k-points) to 2.1 min (42 atoms, 8 k-points, bands at 18 k-points) on 16 vCPUs, summing to 4.3 min.", "r²SCAN+rVV10 single point with band energies, 2 runs (7 atoms, bands at 1 k-point): 6 s (75 k-points) and 7 s (5×5×5 k-mesh) on 4 vCPUs (Intel Xeon).", "HSE06 single point with band energies (7 atoms, 5×5×5 k-mesh, bands at 2 k-points): 19 s on 16 vCPUs (AMD EPYC).", "HSE06 single point, 3 runs (cell with vacuum): from 44 s (21 atoms, 9 k-points) to 1.8 min (42 atoms, 6 k-points) on 16 vCPUs (AMD EPYC), summing to 3.8 min.", "Together these used 6.2 vCPU-hours.", "These runs were for 3 cuts of its faces together."]}}